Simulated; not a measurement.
{"pair": "Re–Hg", "atomic_numbers": [75, 80], "series": ["Short-range repulsion between Re and another atom", "Short-range repulsion between Hg and another atom"], "about": "The energy of two neutral atoms as they're pushed together, over that of the separate atoms in the same method. It sets how an ion scatters and slows in plasma etching, sputtering and implantation. Each value is that of the lowest electronic state found with the nuclei at rest. A real collision can be too fast to stay in that state, and can eject electrons, and in a solid the neighbours change the last few eV.", "method": "All-electron calculations in PySCF, spin-unrestricted, with scalar relativity (spin-free X2C), Gaussian nuclei, density fitting and no spin–orbit coupling. The basis is Dyall's uncontracted all-electron triple-zeta one, to which we added even-tempered diffuse functions, and d and f functions in its gaps. It has no counterpoise correction. Of the functionals, r²SCAN is the main one, and only ωB97M-V has a term for dispersion.", "search": "At each distance r²SCAN searched the spins and the numbers of filled σ, π, δ and φ orbitals, in the like double-zeta basis, with real orbitals and the symmetry C2v. It moved one electron at a time, tried the neighbouring distances' configurations and orbitals, and tried opposite spins on the two atoms. The other methods ranked up to twelve of its configurations within 2 eV of its lowest, in that basis. Its own lowest few and each of theirs were then run in the triple-zeta basis, where each method gives its lowest. They all start from r²SCAN's orbitals, so they can miss a state that it puts higher or lacks, as where Hartree–Fock would part the two spins further, or slide into another of the same symmetry. No solution's stability was tested, so one may be a saddle point, and too high. For each free atom, up to eight within 2 eV were run in every method. A d-block atom was also run from every high-spin filling of its s and d orbitals, and of their hybrids. Under about 100 eV, Hartree–Fock then made a like search of its own for the pair, and gives the lower of its two results. MP2 and CCSD(T) weren't run on that search's states.", "correlated_methods": "CCSD(T) is unrestricted MP2 in the triple-zeta basis, plus the difference between CCSD(T) and MP2 in the double-zeta one, without its highest empty orbitals. For the pair it's the lowest over the configurations that are lowest in r²SCAN, ωB97M-V or MP2. A run with an amplitude over 0.6 has broken down, and isn't counted, for the pair or for an atom. CCSD(T) also needs the same Hartree–Fock determinant in both bases. So under 100 eV it isn't given where a jump in the difference between their MP2 correlation energies suggests otherwise, as at about 0.2% of points. MP2 and CCSD(T) correlate the outer 19 of the 155 electrons, and are given only at distances where a gap still lies between those and the rest. In MP2 tests of four heavy pairs that freeze shallow shells, that raised the repulsion by up to 4% at 20 to 110 eV, and by up to 16% at a few eV.", "formulas": "ZBL, Kr–C and Molière aren't calculations of this pair. They're the general screened Coulomb formulas that simulators of sputtering and implantation use, with the last two on Firsov's screening length, as in SDTrimSP's manual (Mutzke et al., report IPP 2019-02).", "numerical_checks": "A sample of 89 pairs was searched again, about twice as widely. Atoms with open d shells are the hardest to search, and there is one such atom in 39 of those pairs, and two in 14. Of the sample's 1845 distances, the second search was over 0.05 eV lower at 5 (at worst by 0.08 eV, for Mg–La at 2.2 Å, or 4% of its energy of 2.11 eV), and the first at 4 (at worst by 0.12 eV, for Br–Zr at 2 Å, or 7.1% of its energy of -1.67 eV). At 24 test geometries of 12 pairs, a much finer grid, exact integrals on the same density, and dropping fewer nearly dependent functions each moved r²SCAN's repulsion by at most 0.004 eV, and at most 0.7%.", "lab_check": "This sort of pair hasn't been checked against measurements, which we have only for pairs of noble gases. Pairs of noble gases missed our check against 26 curves of 14 pairs, which were fitted to the scattering of fast beams between 1954 and 1974, and mostly come from one review (Leonas, Sov. Phys. Usp. 15, 266 (1973)). At the middles of those curves, from 0.4 to 78 eV, r²SCAN's closest approach is off by a mean 5.4% (the mark was 5%, the signed mean is +3.7% and the worst 13%), CCSD(T)'s by 5.4% and the ZBL formula's by 9.7%. In its changes between pairs, of a mean 0.61 Å, r²SCAN is off by 21% (the mark was a third), with the right sign in 219 of the 222 over 0.1 Å.", "doubts": ["All the methods lack spin–orbit coupling, which is strong in Re. In rough tests of six pairs with W, Pt, Pb or Bi (smeared r²SCAN without spin, in the double-zeta basis), it raised the repulsion by 8 to 48% at 2 to 5 eV, and moved it by up to 5% near 35 eV, and by at most 0.6% over 200 eV. So the last few eV are probably too low, and the free atom's spin needn't be the real one's.", "Some of these results are doubtful; see the notes after them."], "free_atoms_in_r²SCAN": {"Re": {"spin": 5, "highest_filled_level_eV": -4.91}, "Hg": {"spin": 0, "highest_filled_level_eV": -7.01}}, "energies_eV": [{"distance_Å": 0.45, "r²SCAN": 7881.4, "LDA": 7861.7, "PBE0": 7875.3, "ωB97M-V": 7879.6, "Hartree–Fock": 7886.1, "MP2": 7881.1, "CCSD(T)": 7882.1, "ZBL": 9155.1, "Kr–C": 7467.9, "Molière": 9603.7}, {"distance_Å": 0.5, "r²SCAN": 5492.8, "LDA": 5476.8, "PBE0": 5488.1, "ωB97M-V": 5491.5, "Hartree–Fock": 5495.9, "MP2": 5492.7, "ZBL": 6551.4, "Kr–C": 5254.8, "Molière": 6944.6}, {"distance_Å": 0.6, "r²SCAN": 2819.2, "LDA": 2808.5, "PBE0": 2816.5, "ωB97M-V": 2818.8, "Hartree–Fock": 2820.9, "ZBL": 3537.2, "Kr–C": 2745.0, "Molière": 3745.6}, {"distance_Å": 0.7, "r²SCAN": 1564.3, "LDA": 1556.2, "PBE0": 1562.7, "ωB97M-V": 1564.4, "Hartree–Fock": 1566.6, "ZBL": 2014.1, "Kr–C": 1511.3, "Molière": 2080.6}, {"distance_Å": 0.8, "r²SCAN": 906.3, "LDA": 900.2, "PBE0": 905.5, "ωB97M-V": 906.9, "Hartree–Fock": 909.5, "ZBL": 1193.8, "Kr–C": 862.9, "Molière": 1180.1}, {"distance_Å": 0.9, "r²SCAN": 542.4, "LDA": 537.7, "PBE0": 542.0, "ωB97M-V": 543.1, "Hartree–Fock": 545.7, "ZBL": 731.0, "Kr–C": 505.5, "Molière": 680.1}, {"distance_Å": 1.0, "r²SCAN": 333.8, "LDA": 330.0, "PBE0": 333.6, "ωB97M-V": 334.5, "Hartree–Fock": 337.2, "MP2": 336.5, "CCSD(T)": 336.9, "ZBL": 460.3, "Kr–C": 301.7, "Molière": 396.8}, {"distance_Å": 1.1, "r²SCAN": 210.5, "LDA": 207.2, "PBE0": 210.4, "ωB97M-V": 211.1, "Hartree–Fock": 214.0, "MP2": 212.8, "CCSD(T)": 213.3, "ZBL": 297.0, "Kr–C": 182.5, "Molière": 233.9}, {"distance_Å": 1.2, "r²SCAN": 135.6, "LDA": 132.5, "PBE0": 135.5, "ωB97M-V": 136.1, "Hartree–Fock": 139.4, "MP2": 137.4, "CCSD(T)": 138.0, "ZBL": 196.0, "Kr–C": 111.6, "Molière": 139.0}, {"distance_Å": 1.3, "r²SCAN": 88.97, "LDA": 86.09, "PBE0": 89.02, "ωB97M-V": 89.56, "Hartree–Fock": 93.17, "MP2": 90.37, "CCSD(T)": 91.13, "ZBL": 131.9, "Kr–C": 68.82, "Molière": 83.19}, {"distance_Å": 1.4, "r²SCAN": 59.33, "LDA": 56.64, "PBE0": 59.48, "ωB97M-V": 60.01, "Hartree–Fock": 63.97, "MP2": 60.41, "CCSD(T)": 61.29, "ZBL": 90.39, "Kr–C": 42.72, "Molière": 50.08}, {"distance_Å": 1.5, "r²SCAN": 39.89, "LDA": 37.68, "PBE0": 40.39, "ωB97M-V": 40.93, "Hartree–Fock": 44.73, "MP2": 41.0, "CCSD(T)": 41.88, "ZBL": 62.94, "Kr–C": 26.67, "Molière": 30.31}, {"distance_Å": 1.6, "r²SCAN": 26.86, "LDA": 24.97, "PBE0": 27.46, "ωB97M-V": 28.0, "Hartree–Fock": 31.44, "MP2": 28.16, "CCSD(T)": 28.68, "ZBL": 44.45, "Kr–C": 16.73, "Molière": 18.42}, {"distance_Å": 1.8, "r²SCAN": 12.14, "LDA": 10.64, "PBE0": 12.67, "ωB97M-V": 13.08, "Hartree–Fock": 15.15, "MP2": 13.26, "CCSD(T)": 13.57, "ZBL": 22.97, "Kr–C": 6.657, "Molière": 6.883}, {"distance_Å": 2.0, "r²SCAN": 5.194, "LDA": 4.272, "PBE0": 5.61, "ωB97M-V": 5.986, "Hartree–Fock": 7.457, "MP2": 5.892, "CCSD(T)": 6.237, "ZBL": 12.32, "Kr–C": 2.683, "Molière": 2.604}, {"distance_Å": 2.2, "r²SCAN": 2.0, "LDA": 1.304, "PBE0": 2.325, "ωB97M-V": 2.618, "Hartree–Fock": 3.807, "MP2": 2.57, "CCSD(T)": 2.766, "ZBL": 6.792, "Kr–C": 1.093, "Molière": 0.995}, {"distance_Å": 2.4, "r²SCAN": 0.617, "LDA": 0.093, "PBE0": 0.878, "ωB97M-V": 1.095, "Hartree–Fock": 2.112, "MP2": 1.067, "CCSD(T)": 1.182, "ZBL": 3.818, "Kr–C": 0.449, "Molière": 0.383}, {"distance_Å": 2.6, "r²SCAN": 0.063, "LDA": -0.342, "PBE0": 0.26, "ωB97M-V": 0.413, "Hartree–Fock": 1.17, "MP2": 0.355, "CCSD(T)": 0.468, "ZBL": 2.178, "Kr–C": 0.185, "Molière": 0.149}, {"distance_Å": 2.8, "r²SCAN": -0.133, "LDA": -0.452, "PBE0": 0.005, "ωB97M-V": 0.111, "Hartree–Fock": 0.681, "MP2": 0.031, "CCSD(T)": 0.154, "ZBL": 1.256, "Kr–C": 0.077, "Molière": 0.058}], "closest_approach": {"about": "The turning point of a head-on collision with that energy in the centre-of-mass frame, by interpolating each method's energies.", "values": [{"energy_eV": 1, "distance_Å": {"r²SCAN": 2.325, "LDA": 2.236, "PBE0": 2.375, "ωB97M-V": 2.42, "Hartree–Fock": 2.656, "MP2": 2.413, "CCSD(T)": 2.438, "ZBL": 2.884, "Kr–C": 2.22, "Molière": 2.199}, "formulas'_errors_in_%_of_r²SCAN's_distance": {"ZBL": 24.1, "Kr–C": -4.5, "Molière": -5.4}, "of_the_methods_but_Hartree–Fock": {"spread_in_%_of_r²SCAN's_distance": 8.7, "against_ZBL": "all stop the atoms closer together"}}, {"energy_eV": 3, "distance_Å": {"r²SCAN": 2.118, "LDA": 2.067, "PBE0": 2.144, "ωB97M-V": 2.168, "Hartree–Fock": 2.279, "MP2": 2.163, "CCSD(T)": 2.18, "ZBL": 2.485, "Kr–C": 1.975, "Molière": 1.971}, "formulas'_errors_in_%_of_r²SCAN's_distance": {"ZBL": 17.3, "Kr–C": -6.8, "Molière": -7.0}, "of_the_methods_but_Hartree–Fock": {"spread_in_%_of_r²SCAN's_distance": 5.4, "against_ZBL": "all stop the atoms closer together"}}, {"energy_eV": 10, "distance_Å": {"r²SCAN": 1.847, "LDA": 1.814, "PBE0": 1.859, "ωB97M-V": 1.87, "Hartree–Fock": 1.916, "MP2": 1.871, "CCSD(T)": 1.88, "ZBL": 2.069, "Kr–C": 1.711, "Molière": 1.724}, "formulas'_errors_in_%_of_r²SCAN's_distance": {"ZBL": 12.0, "Kr–C": -7.4, "Molière": -6.7}, "of_the_methods_but_Hartree–Fock": {"spread_in_%_of_r²SCAN's_distance": 3.5, "against_ZBL": "all stop the atoms closer together"}}, {"energy_eV": 30, "distance_Å": {"r²SCAN": 1.572, "LDA": 1.556, "PBE0": 1.577, "ωB97M-V": 1.582, "Hartree–Fock": 1.613, "MP2": 1.583, "CCSD(T)": 1.588, "ZBL": 1.718, "Kr–C": 1.475, "Molière": 1.502}, "formulas'_errors_in_%_of_r²SCAN's_distance": {"ZBL": 9.3, "Kr–C": -6.2, "Molière": -4.5}, "of_the_methods_but_Hartree–Fock": {"spread_in_%_of_r²SCAN's_distance": 2.1, "against_ZBL": "all stop the atoms closer together"}}, {"energy_eV": 100, "distance_Å": {"r²SCAN": 1.272, "LDA": 1.265, "PBE0": 1.272, "ωB97M-V": 1.273, "Hartree–Fock": 1.282, "MP2": 1.275, "CCSD(T)": 1.277, "ZBL": 1.373, "Kr–C": 1.223, "Molière": 1.264}, "formulas'_errors_in_%_of_r²SCAN's_distance": {"ZBL": 7.9, "Kr–C": -3.9, "Molière": -0.6}, "of_the_methods_but_Hartree–Fock": {"spread_in_%_of_r²SCAN's_distance": 1.0, "against_ZBL": "all stop the atoms closer together"}}, {"energy_eV": 300, "distance_Å": {"r²SCAN": 1.023, "LDA": 1.02, "PBE0": 1.023, "ωB97M-V": 1.023, "Hartree–Fock": 1.025, "MP2": 1.025, "CCSD(T)": 1.026, "ZBL": 1.098, "Kr–C": 1.001, "Molière": 1.053}, "formulas'_errors_in_%_of_r²SCAN's_distance": {"ZBL": 7.3, "Kr–C": -2.1, "Molière": 2.9}, "of_the_methods_but_Hartree–Fock": {"spread_in_%_of_r²SCAN's_distance": 0.5, "against_ZBL": "all stop the atoms closer together"}}, {"energy_eV": 1000, "distance_Å": {"r²SCAN": 0.781, "LDA": 0.78, "PBE0": 0.781, "ωB97M-V": 0.782, "Hartree–Fock": 0.782, "ZBL": 0.835, "Kr–C": 0.773, "Molière": 0.83}, "formulas'_errors_in_%_of_r²SCAN's_distance": {"ZBL": 6.9, "Kr–C": -1.1, "Molière": 6.2}, "of_the_methods_but_Hartree–Fock": {"spread_in_%_of_r²SCAN's_distance": 0.2, "against_ZBL": "all stop the atoms closer together"}}, {"energy_eV": 3000, "distance_Å": {"r²SCAN": 0.59, "LDA": 0.59, "PBE0": 0.59, "ωB97M-V": 0.59, "Hartree–Fock": 0.59, "ZBL": 0.628, "Kr–C": 0.586, "Molière": 0.637}, "formulas'_errors_in_%_of_r²SCAN's_distance": {"ZBL": 6.5, "Kr–C": -0.7, "Molière": 8.0}, "of_the_methods_but_Hartree–Fock": {"spread_in_%_of_r²SCAN's_distance": 0.1, "against_ZBL": "all stop the atoms closer together"}}]}, "momentum_transfer_cross_section": {"about": "The classical scattering integral of 1 − cos θ over the impact area, at that energy in the centre-of-mass frame, by our own quadrature. A calculated curve counts only where it's positive, so the pair's attraction is left out. The nuclear stopping is the energy that the moving atom loses to one at rest, integrated over the impact area, and so is that area times half its loss in a head-on collision. It's for the elements' mean masses, and leaves out electronic stopping.", "values": [{"energy_eV": 100, "area_Å²": {"r²SCAN": 5.79, "LDA": 5.71, "PBE0": 5.79, "ωB97M-V": 5.81, "MP2": 5.82, "CCSD(T)": 5.85, "ZBL": 6.75, "Kr–C": 5.24, "Molière": 5.54}, "formulas'_errors_in_%_of_r²SCAN's_area": {"ZBL": 16.5, "Kr–C": -9.5, "Molière": -4.3}, "nuclear_stopping": {"Re on Hg": {"energy_in_the_laboratory_eV": 193, "eV_Å²": {"r²SCAN": 558.0, "ZBL": 650.0}}, "Hg on Re": {"energy_in_the_laboratory_eV": 208, "eV_Å²": {"r²SCAN": 601.0, "ZBL": 700.0}}}}, {"energy_eV": 300, "area_Å²": {"r²SCAN": 3.8, "LDA": 3.77, "PBE0": 3.79, "ωB97M-V": 3.8, "MP2": 3.81, "CCSD(T)": 3.81, "ZBL": 4.38, "Kr–C": 3.59, "Molière": 3.92}, "formulas'_errors_in_%_of_r²SCAN's_area": {"ZBL": 15.2, "Kr–C": -5.4, "Molière": 3.2}, "nuclear_stopping": {"Re on Hg": {"energy_in_the_laboratory_eV": 578, "eV_Å²": {"r²SCAN": 1100.0, "ZBL": 1260.0}}, "Hg on Re": {"energy_in_the_laboratory_eV": 623, "eV_Å²": {"r²SCAN": 1180.0, "ZBL": 1360.0}}}}, {"energy_eV": 1000, "area_Å²": {"r²SCAN": 2.27, "LDA": 2.26, "PBE0": 2.26, "ωB97M-V": 2.27, "ZBL": 2.59, "Kr–C": 2.21, "Molière": 2.51}, "formulas'_errors_in_%_of_r²SCAN's_area": {"ZBL": 14.4, "Kr–C": -2.5, "Molière": 10.7}, "nuclear_stopping": {"Re on Hg": {"energy_in_the_laboratory_eV": 1928, "eV_Å²": {"r²SCAN": 2180.0, "ZBL": 2500.0}}, "Hg on Re": {"energy_in_the_laboratory_eV": 2077, "eV_Å²": {"r²SCAN": 2350.0, "ZBL": 2690.0}}}}, {"energy_eV": 3000, "area_Å²": {"r²SCAN": 1.33, "LDA": 1.33, "PBE0": 1.33, "ωB97M-V": 1.33, "ZBL": 1.51, "Kr–C": 1.31, "Molière": 1.54}, "formulas'_errors_in_%_of_r²SCAN's_area": {"ZBL": 13.8, "Kr–C": -1.4, "Molière": 15.7}, "nuclear_stopping": {"Re on Hg": {"energy_in_the_laboratory_eV": 5785, "eV_Å²": {"r²SCAN": 3840.0, "ZBL": 4370.0}}, "Hg on Re": {"energy_in_the_laboratory_eV": 6232, "eV_Å²": {"r²SCAN": 4140.0, "ZBL": 4710.0}}}}]}, "electronic_states": {"about": "In r²SCAN. The screening is the energy as a share of the bare nuclei's repulsion. The spin is the excess of electrons with one spin over those with the other, or 2S. Where S² is well over S(S + 1), the determinant mixes several spin states, and its spin needn't be the true ground state's. Other methods' spins are given where their lowest configuration's differs. A dipole is positive if the second atom's end is. The next configuration's energy is over the lowest's, and is given only where one that was run lies within 1 eV. It has to differ in its numbers of σ, π, δ or φ electrons, or of doubly filled orbitals.", "values": [{"distance_Å": 0.45, "screening": 0.0411, "electrons": "51 σ, 64 π, 32 δ, 8 φ", "spin": 1, "S²": 0.76, "highest_filled_level_eV": -3.4, "dipole_D": 0.4, "next_configuration_eV": 0.07, "starts_tried": 12}, {"distance_Å": 0.5, "screening": 0.0318, "electrons": "51 σ, 64 π, 32 δ, 8 φ", "spin": 1, "S²": 0.75, "highest_filled_level_eV": -3.87, "dipole_D": -2.08, "next_configuration_eV": 0.48, "starts_tried": 20}, {"distance_Å": 0.6, "screening": 0.0196, "electrons": "51 σ, 64 π, 32 δ, 8 φ", "spin": 1, "S²": 0.76, "highest_filled_level_eV": -4.37, "dipole_D": -3.84, "next_configuration_eV": 0.48, "starts_tried": 16}, {"distance_Å": 0.7, "screening": 0.0127, "electrons": "53 σ, 62 π, 32 δ, 8 φ", "spin": 3, "S²": 3.76, "highest_filled_level_eV": -4.92, "dipole_D": -1.37, "spin_in_other_methods": {"LDA": 1, "PBE0": 1, "ωB97M-V": 1}, "next_configuration_eV": 0.1, "starts_tried": 17}, {"distance_Å": 0.8, "screening": 0.00839, "electrons": "53 σ, 62 π, 32 δ, 8 φ", "spin": 3, "S²": 3.76, "highest_filled_level_eV": -4.77, "dipole_D": -0.64, "spin_in_other_methods": {"LDA": 1}, "next_configuration_eV": 0.24, "starts_tried": 23}, {"distance_Å": 0.9, "screening": 0.00565, "electrons": "53 σ, 62 π, 32 δ, 8 φ", "spin": 3, "S²": 3.76, "highest_filled_level_eV": -4.78, "dipole_D": -0.37, "next_configuration_eV": 0.48, "starts_tried": 22}, {"distance_Å": 1.0, "screening": 0.00386, "electrons": "53 σ, 62 π, 32 δ, 8 φ", "spin": 3, "S²": 3.76, "highest_filled_level_eV": -4.91, "dipole_D": -0.46, "next_configuration_eV": 0.82, "starts_tried": 23}, {"distance_Å": 1.1, "screening": 0.00268, "electrons": "53 σ, 62 π, 32 δ, 8 φ", "spin": 3, "S²": 3.76, "highest_filled_level_eV": -5.11, "dipole_D": -0.81, "starts_tried": 18}, {"distance_Å": 1.2, "screening": 0.00188, "electrons": "53 σ, 62 π, 32 δ, 8 φ", "spin": 3, "S²": 3.76, "highest_filled_level_eV": -5.27, "dipole_D": -1.31, "starts_tried": 18}, {"distance_Å": 1.3, "screening": 0.00134, "electrons": "53 σ, 62 π, 32 δ, 8 φ", "spin": 3, "S²": 3.76, "highest_filled_level_eV": -4.97, "dipole_D": -1.69, "next_configuration_eV": 0.71, "starts_tried": 19}, {"distance_Å": 1.4, "screening": 0.000961, "electrons": "53 σ, 62 π, 32 δ, 8 φ", "spin": 3, "S²": 3.76, "highest_filled_level_eV": -4.5, "dipole_D": -1.47, "next_configuration_eV": 0.34, "starts_tried": 22}, {"distance_Å": 1.5, "screening": 0.000692, "electrons": "54 σ, 62 π, 31 δ, 8 φ", "spin": 3, "S²": 3.77, "highest_filled_level_eV": -4.42, "dipole_D": 0.17, "spin_in_other_methods": {"Hartree–Fock": 5}, "next_configuration_eV": 0.26, "starts_tried": 25}, {"distance_Å": 1.6, "screening": 0.000497, "electrons": "54 σ, 62 π, 31 δ, 8 φ", "spin": 3, "S²": 3.77, "highest_filled_level_eV": -4.27, "dipole_D": 0.68, "spin_in_other_methods": {"Hartree–Fock": 7}, "next_configuration_eV": 0.11, "starts_tried": 29}, {"distance_Å": 1.8, "screening": 0.000253, "electrons": "53 σ, 64 π, 30 δ, 8 φ", "spin": 3, "S²": 3.95, "highest_filled_level_eV": -3.78, "dipole_D": -1.77, "spin_in_other_methods": {"Hartree–Fock": 7, "MP2": 5}, "next_configuration_eV": 0.05, "starts_tried": 22}, {"distance_Å": 2.0, "screening": 0.00012, "electrons": "54 σ, 63 π, 30 δ, 8 φ", "spin": 5, "S²": 8.86, "highest_filled_level_eV": -3.82, "dipole_D": -0.62, "spin_in_other_methods": {"Hartree–Fock": 7}, "next_configuration_eV": 0.03, "starts_tried": 20}, {"distance_Å": 2.2, "screening": 5.09e-05, "electrons": "55 σ, 62 π, 30 δ, 8 φ", "spin": 5, "S²": 8.79, "highest_filled_level_eV": -4.21, "dipole_D": 0.96, "spin_in_other_methods": {"Hartree–Fock": 7}, "next_configuration_eV": 0.06, "starts_tried": 20}, {"distance_Å": 2.4, "screening": 1.71e-05, "electrons": "55 σ, 62 π, 30 δ, 8 φ", "spin": 5, "S²": 8.79, "highest_filled_level_eV": -4.24, "dipole_D": 1.01, "next_configuration_eV": 0.19, "starts_tried": 19}, {"distance_Å": 2.6, "screening": 1.89e-06, "electrons": "55 σ, 62 π, 30 δ, 8 φ", "spin": 5, "S²": 8.79, "highest_filled_level_eV": -4.32, "dipole_D": 0.96, "next_configuration_eV": 0.36, "starts_tried": 19}, {"distance_Å": 2.8, "screening": -4.3e-06, "electrons": "55 σ, 62 π, 30 δ, 8 φ", "spin": 5, "S²": 8.79, "highest_filled_level_eV": -4.41, "dipole_D": 0.81, "next_configuration_eV": 0.55, "starts_tried": 16}]}, "convergence_with_the_basis": [{"distance_Å": 0.6, "r²SCAN_eV": {"double_zeta": 2854.5, "triple_zeta": 2819.2, "quadruple_zeta": 2811.5}, "triple_over_quadruple_in_%": 0.3}, {"distance_Å": 1.0, "r²SCAN_eV": {"double_zeta": 341.3, "triple_zeta": 333.8, "quadruple_zeta": 330.5}, "triple_over_quadruple_in_%": 1.0}, {"distance_Å": 1.6, "r²SCAN_eV": {"double_zeta": 27.66, "triple_zeta": 26.86, "quadruple_zeta": 26.62}, "triple_over_quadruple_in_%": 0.9}, {"distance_Å": 2.2, "r²SCAN_eV": {"double_zeta": 2.095, "triple_zeta": 2.0, "quadruple_zeta": 1.981}, "triple_over_quadruple_in_%": 1.0}], "against_VASP": {"about": "How close VASP's PAW files can come. These are other runs than those above: r²SCAN without spin and with Fermi smearing of 0.3 eV, for the pair and its atoms, so that both codes treat spin and occupations alike. The values are free energies. VASP had its PBE-made files, a cubic box of 11 Å and the stated cutoff. Its error is against PySCF with all electrons, and includes those of its frozen cores, its overlapping spheres, its cutoff and its box, and that of PySCF's basis. The box's reached 3.5% in tests with Cs, at 3 eV. VASP's error is given as a percentage only where the all-electron repulsion is over 3 eV. A null is a run that didn't converge or finish, as VASP's may not where its spheres overlap far.", "values": [{"distance_Å": 1.2, "all_electrons_eV": 132.8, "VASP_eV": {"Re and Hg at 400 eV": 81.94, "Re_pv and Hg at 400 eV": 132.8, "Re_sv_GW and Hg_sv_GW at 900 eV": 143.2}, "error_in_%": {"Re and Hg at 400 eV": -38.3, "Re_pv and Hg at 400 eV": 0.0, "Re_sv_GW and Hg_sv_GW at 900 eV": 7.8}}, {"distance_Å": 1.3, "all_electrons_eV": 86.0, "VASP_eV": {"Re and Hg at 400 eV": 57.41, "Re_pv and Hg at 400 eV": 89.64, "Re_sv_GW and Hg_sv_GW at 900 eV": 91.46}, "error_in_%": {"Re and Hg at 400 eV": -33.2, "Re_pv and Hg at 400 eV": 4.2, "Re_sv_GW and Hg_sv_GW at 900 eV": 6.3}}, {"distance_Å": 1.4, "all_electrons_eV": 56.17, "VASP_eV": {"Re and Hg at 400 eV": 40.96, "Re_pv and Hg at 400 eV": 60.3, "Re_sv_GW and Hg_sv_GW at 900 eV": 58.64}, "error_in_%": {"Re and Hg at 400 eV": -27.1, "Re_pv and Hg at 400 eV": 7.3, "Re_sv_GW and Hg_sv_GW at 900 eV": 4.4}}, {"distance_Å": 1.5, "all_electrons_eV": 36.79, "VASP_eV": {"Re and Hg at 400 eV": 29.39, "Re_pv and Hg at 400 eV": 40.25, "Re_sv_GW and Hg_sv_GW at 900 eV": 37.84}, "error_in_%": {"Re and Hg at 400 eV": -20.1, "Re_pv and Hg at 400 eV": 9.4, "Re_sv_GW and Hg_sv_GW at 900 eV": 2.8}}, {"distance_Å": 1.6, "all_electrons_eV": 23.96, "VASP_eV": {"Re and Hg at 400 eV": 20.74, "Re_pv and Hg at 400 eV": 26.49, "Re_sv_GW and Hg_sv_GW at 900 eV": 24.44}, "error_in_%": {"Re and Hg at 400 eV": -13.4, "Re_pv and Hg at 400 eV": 10.6, "Re_sv_GW and Hg_sv_GW at 900 eV": 2.0}}, {"distance_Å": 1.8, "all_electrons_eV": 9.574, "VASP_eV": {"Re and Hg at 400 eV": 9.236, "Re_pv and Hg at 400 eV": 10.66, "Re_sv_GW and Hg_sv_GW at 900 eV": 9.734}, "error_in_%": {"Re and Hg at 400 eV": -3.5, "Re_pv and Hg at 400 eV": 11.4, "Re_sv_GW and Hg_sv_GW at 900 eV": 1.7}}, {"distance_Å": 2.0, "all_electrons_eV": 3.16, "VASP_eV": {"Re and Hg at 400 eV": 3.268, "Re_pv and Hg at 400 eV": 3.594, "Re_sv_GW and Hg_sv_GW at 900 eV": 3.221}, "error_in_%": {"Re and Hg at 400 eV": 3.4, "Re_pv and Hg at 400 eV": 13.7, "Re_sv_GW and Hg_sv_GW at 900 eV": 1.9}}, {"distance_Å": 2.2, "all_electrons_eV": 0.469, "VASP_eV": {"Re and Hg at 400 eV": 0.589, "Re_pv and Hg at 400 eV": 0.661, "Re_sv_GW and Hg_sv_GW at 900 eV": 0.503}}, {"distance_Å": 2.4, "all_electrons_eV": -0.52, "VASP_eV": {"Re and Hg at 400 eV": -0.446, "Re_pv and Hg at 400 eV": -0.422, "Re_sv_GW and Hg_sv_GW at 900 eV": -0.489}}]}, "notes_on_the_results": {"doubts": ["CCSD(T) gave no result at 0.5 Å, as it or its Hartree–Fock run didn't converge, or its frozen orbitals had no gap above them in the smaller basis.", "At 1.6, 1.8 Å a coupled-cluster amplitude is over 0.25, so one determinant describes the pair poorly, and MP2 and CCSD(T) are less sure there."]}, "run_times": ["a free atom's levels in PySCF, in r²SCAN and then Hartree–Fock, to choose its frozen core, 2 runs (1 atoms): 8 to 19 s each on 16 vCPUs (AMD EPYC).", "all-electron runs of a free atom in PySCF: a search of its configurations in r²SCAN, and then LDA, PBE0, ωB97M-V, Hartree–Fock, MP2 and CCSD(T), 2 runs (1 atoms): 48 to 161 s each on 16 vCPUs (AMD EPYC, Intel Xeon).", "all-electron runs of the pair at each distance in PySCF: a search of its configurations in r²SCAN, and then LDA, PBE0, ωB97M-V, Hartree–Fock, MP2 and CCSD(T) (2 atoms): 24,023 s on 32 vCPUs (Intel Xeon).", "a search of the pair's configurations, in all-electron Hartree–Fock in PySCF (2 atoms): 12,449 s on 32 vCPUs (Intel Xeon).", "all-electron runs of a free atom in PySCF, from each high-spin filling of its s and d orbitals: r²SCAN, LDA, PBE0, ωB97M-V, Hartree–Fock, MP2 and CCSD(T) (1 atoms): 150 s on 16 vCPUs (AMD EPYC).", "all-electron r²SCAN single points without spin in PySCF, of the pair and its atoms (2 atoms): 621 s on 16 vCPUs (AMD EPYC)."]}